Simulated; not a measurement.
{"formula": "Au5Bi2Sb2", "space_group": "C2/m", "property": "Mössbauer parameters", "of": {"nucleus": "197Au"}, "method": {"name": "r²SCAN+rVV10", "program": "dft", "known_error": "Those of linear gold(I) were 11 to 38% too small, and those of square-planar gold(III) up to 1.9 mm/s off, most of all where the measured one is near zero."}, "notes": ["Spin–orbit coupling is left out, which can move the gradients at and beside Au, Bi and Sb. In our tests it moved some heavy elements' by next to nothing, and Bi's in Bi₂Se₃ by over half.", "Where the asymmetry is near 1, the signs and Vzz's axis say little.", "The line was fitted to shifts from −1.47 to +2.45 mm/s, so one outside that range may be further off."], "caution": "The crystal's structure or ground state is in some doubt; see the notes after the results.", "structure": {"cell": {"a": 13.434, "b": 4.267, "c": 8.025, "beta": 108.07}, "sites": [["Au", "2a", 0, 0, 0], ["Au", "4i", 0.1725, 0, 0.7303], ["Au", "4i", 0.3215, 0, 0.5287], ["Bi", "4i", 0.3549, 0, 1.0251], ["Sb", "4i", 0.0556, 0, 0.3571]], "relaxed_in": "r²SCAN+rVV10", "starting_structure": "a calculated one from the Alexandria database"}, "values": {"sites": {"Au1": {"isomer_shift_mm_per_s": null, "quadrupole_splitting_mm_per_s": -1.03, "Vzz_1e21_V_per_m2": -8.53, "asymmetry": 0.94, "Vzz_axis": "at 20° to its shortest bond (to Sb)"}, "Au2": {"isomer_shift_mm_per_s": null, "quadrupole_splitting_mm_per_s": -0.52, "Vzz_1e21_V_per_m2": -4.65, "asymmetry": 0.61, "Vzz_axis": "towards a neighbouring Sb"}, "Au3": {"isomer_shift_mm_per_s": null, "quadrupole_splitting_mm_per_s": 1.74, "Vzz_1e21_V_per_m2": 15.1, "asymmetry": 0.75, "Vzz_axis": "at 76° to its shortest bond (to Sb)"}}}, "ground_state": {"method": "r²SCAN+rVV10", "program": "dft", "energy_above_hull_meV_per_atom": 89, "magnetic_order": "none"}, "notes_on_the_results": {"notes": ["The parameters are for atoms at rest. Velocities are for the γ ray of 77.3 keV. The splitting has the sign of eQVzz, for the ground level's tabulated quadrupole moment Q of +547 mb (Stone, IAEA, INDC(NDS)-0833, 2021). A site's number counts its element's sites in the structure's order.", "At Au1 the isomer shift comes out as +4.00 mm/s.", "At Au2 the isomer shift comes out as +1.83 mm/s.", "At Au3 the isomer shift comes out as +1.77 mm/s.", "By Löwdin's projections in the DFT code, Au1's d orbitals hold 9.64 electrons, and dxy + dx²−y² − (dxz + dyz)/2 − dz² is +0.03, with z along the axis of Vzz; Au2's d orbitals hold 9.68 electrons, and dxy + dx²−y² − (dxz + dyz)/2 − dz² is +0.06, with z along the axis of Vzz; Au3's d orbitals hold 9.69 electrons, and dxy + dx²−y² − (dxz + dyz)/2 − dz² is −0.10, with z along the axis of Vzz. These counts move charge from anions to cations, so they compare only between sites with like neighbours, and to about 0.03 electron. A positive imbalance makes Vzz more positive, but uneven p orbitals, which aren't counted, often outweigh it.", "The isomer shift is against a source in Pt, from the density at the nucleus by a straight line that is fitted to the measured shifts of 12 sites. It misses those by nearly a fifth of their range, so the shift isn't given as a value.", "The remaining notes are on the crystal's structure and ground state.", "The crystal's relaxation moved far from the starting structure."]}, "run_times": {"this_property": ["r²SCAN+rVV10 single point with electric field gradients (9 atoms, 1,920 k-points): 86 s on 16 vCPUs (Intel Xeon).", "r²SCAN+rVV10 single point with electric field gradients on a coarser k-mesh as a check (9 atoms, 972 k-points): 68 s on 16 vCPUs (Intel Xeon).", "r²SCAN+rVV10 single point (9 atoms, 450 k-points): 24 s on 16 vCPUs (AMD EPYC).", "Together these used 47 vCPU-minutes."]}}